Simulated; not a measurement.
{"formula": "BaMoO3", "space_group": "Pm-3m", "property": "magnetic ground state among collinear orders", "method": {"name": "r²SCAN", "program": "dft", "known_error": "On oxides and halides that come out as metals without a U in our tests, it told rightly whether a magnet has a net moment or is an antiferromagnet in 25 of 44, and gave moments to 32 of 38 that have no magnetic order."}, "notes": ["The moments are spins alone, and a site's is that within a sphere whose radius is about 0.4 of its atom's shortest bond. That holds only a third to three quarters of a 4d or 5d ion's spin.", "Without a U, r²SCAN can turn an insulating oxide or halide with moments into a metal.", "r²SCAN can give a metal moments that are too large, or that the real one lacks, and can choose the wrong order."], "caution": "Some of these results are doubtful; see the notes after them.", "structure": {"cell": {"a": 4.054}, "sites": [["Ba", "1a", 0, 0, 0], ["Mo", "1b", 0.5, 0.5, 0.5], ["O", "3c", 0, 0.5, 0.5]], "relaxed_in": "r²SCAN", "starting_structure": "a calculated one from the Materials Project"}, "values": {"magnetic_order": "antiferromagnetic", "kind_of_order_is_decided_in_this_method": true, "net_moment_μB_per_formula_unit": 0.0, "site_moments_μB": {"Mo": [0.82, -0.82]}, "list_of_orders": [{"order": "the ground state's order (spins opposed in 2/3 of the Mo–Mo pairs at 4.04 Å)", "energy_meV_per_magnetic_atom": -99}, {"order": "spins opposed in all of the Mo–Mo pairs at 4.04 Å", "energy_meV_per_magnetic_atom": -60}, {"order": "spins opposed in 1/3 of the Mo–Mo pairs at 4.04 Å", "energy_meV_per_magnetic_atom": -58}, {"order": "parallel spins (0.2 μB on Mo)", "energy_meV_per_magnetic_atom": 0}]}, "measured": ["Measurements find no magnetic order (quoted by Bakradze and Kuzmin, Materials, 2022)."], "ground_state": {"method": "r²SCAN", "program": "dft", "energy_above_hull_meV_per_atom": 0}, "notes_on_the_results": {"notes": ["By their coarse meshes of k-points, the list's energies can be several meV off.", "Spins are opposed in 2/3 of the Mo–Mo pairs at 4.05 Å and in 2/3 at 5.73 Å. The spins form alternating (110) layers, 2.9 Å apart. The pairs that O bridges at over 140° are Mo–O–Mo at 4.05 Å (180°), 2/3 opposed.", "This is the lowest state found from 13 collinear starts. The list's distances and energies, per Mo, are from rougher runs with fewer k-points, on the structure relaxed from parallel spins. With the two compared states relaxed and with the full k-points, this state lies 112 meV per Mo below the state without moments. The list leaves out the state without moments, which lies at +12.6.", "In its magnetic order, a distortion strains the crystal by up to 1.1%, which is averaged out in the structure that is given. Before that averaging, Mo has 6 O (2 at 2.00 and 4 at 2.04 Å)."]}}